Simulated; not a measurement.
{"formula": "PdCu3Au4", "space_group": "P4/mmm", "property": "plasma frequency and Fermi velocity", "method": {"name": "r²SCAN", "program": "The DFT code and BoltzTraP2 26.3.1", "known_error": "In our tests on 28 metals, its plasma frequencies missed the measured ones by 13% in the median and were mostly too high, most of all in the magnets Fe and FeSn, at 1.7 and 2.6 times the measured."}, "notes": ["BoltzTraP2 interpolated the bands from 180 irreducible k-points. The sums over the Fermi surface are at 300 K, without spin–orbit coupling. The plasma frequency is Drude's, unscreened. All electrons are taken to have one mean free path λ, which isn't calculated. Correlations that make electrons heavier are left out."], "structure": {"cell": {"a": 2.904, "c": 14.163}, "sites": [["Pd", "1a", 0, 0, 0], ["Cu", "1b", 0, 0, 0.5], ["Cu", "2g", 0, 0, 0.256], ["Au", "2h", 0.5, 0.5, 0.1365], ["Au", "2h", 0.5, 0.5, 0.3781]], "relaxed_in": "r²SCAN", "starting_structure": "a calculated one from the Materials Project"}, "values": {"plasma_frequency_eV": 6.95, "rms_fermi_velocity_1e5_m_per_s": 9.74, "resistivity_times_mean_free_path_1e-16_ohm_m2": 10.6, "lowest_plasma_frequency_eV": 6.68, "highest_plasma_frequency_eV": 7.45, "resistivity_times_mean_free_path_along_best_axis_1e-16_ohm_m2": 10.5, "resistivity_times_mean_free_path_along_worst_axis_1e-16_ohm_m2": 10.9}, "ground_state": {"method": "r²SCAN", "program": "dft", "energy_above_hull_meV_per_atom": 10, "magnetic_order": "none"}, "notes_on_the_results": {"notes": ["The plasma frequency is 6.68 eV in the ab plane and 7.45 along c, with a root mean square of 6.95. On their own k-mesh, these sums have 0.29 states per eV and atom at the Fermi level.", "The resistivity times λ is 10.5 × 10⁻¹⁶ Ω m² in the ab plane and 10.9 along c, with a harmonic mean of 10.6."]}, "run_times": {"this_property": ["r²SCAN single point with band energies, 2 runs (8 atoms, 392 k-points): 18 s (bands at 84 k-points) and 27 s (bands at 180 k-points) on 4 vCPUs (AMD EPYC).", "r²SCAN single point with band energies (8 atoms, 392 k-points, bands at 320 k-points): 12 s on 16 vCPUs (AMD EPYC).", "BoltzTraP2, band interpolation and Boltzmann transport, 2 runs (8 atoms, 8 bands): 18 s (180 irreducible k-points) and 19 s (84 irreducible k-points) on 4 vCPUs (AMD EPYC).", "Together these used 8.7 vCPU-minutes."]}}